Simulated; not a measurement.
{"property": "XPS core-level shifts at a defect", "host": "4H-SiC", "formula": "SiC", "space_group": "P6_3mc", "defect": "an interstitial Ni", "symbol": "Ni_i(0)", "charge": 0, "series": ["Core-level shifts of the host's atoms around an interstitial guest in 4H-SiC"], "method": "Every value is calculated by DFT, and not measured, in the plane-wave PAW program VASP 6.6.1. The cell has 160 sites, on a lattice from r²SCAN in our DFT code, with one mean-value k-point, a cutoff of 410 eV, a finer grid for the density than usual and the PAW files C, Ni and Si_GW. The start is the lowest state of this charge in an earlier search of many sites, shapes and spins, in r²SCAN and HSE06. Its relaxation is in the meta-GGA r²SCAN, as a closed shell. That state's bonds, charges and core levels are used to choose at most three atoms, within 5.5 Å of the defect. On that structure, r²SCAN, the screened hybrid HSE06 and the GGA PBEsol give each one's binding energy as the difference of two total energies (ΔSCF), without and with a whole core hole. Its electron leaves the cell, the valence electrons relax, and the atoms and the other core electrons are held. The hole has no spin, and there is no spin–orbit coupling. Such an energy holds a constant of the PAW file, so only its shift is given, from a reference in the same supercell. Our own code aligns each cell with the perfect one by its far atoms' core levels, and takes out the potential of a charged defect's images, as Kumagai and Oba's point charges (Phys. Rev. B 89, 195205) in the crystal's calculated static permittivity. Bader charges are from critic2, with the smooth valence density summed in the whole density's basins, so they can differ from all-electron ones. The warm-ups start from neutral atoms' density, which in a charged cell draws a harmless warning from VASP's mixer (BRMIX).", "definitions": "A positive shift is to a higher binding energy. It's that between two peaks of one sample, with one Fermi level, in the limit of few defects. A defect that moves the Fermi level also moves all the peaks together, which isn't counted. A charged defect's own potential is counted, with no screening by free carriers or by a nearby defect of the other sign. The initial-state part is from the Kohn–Sham core level in the ground state, and the screening part is the rest, which is negative where the electrons screen the hole better than at the reference. The final state is the one that an SCF with a closed shell reached, and there are no satellites, widths or intensities. Few atoms lie beside a dilute defect, so a shift doesn't show that its peak could be seen. A small v is a vacancy.", "lab_check": "This method missed its lab check, whose mark was a mean miss of 25%. On 36 shifts of a host's atom with one or two known bonds changed, r²SCAN's mean miss was 0.63 eV, or 56% of the measured shifts' mean size (59% in HSE06 and 52% in PBEsol). Of the 34 that were measured at 0.3 eV or more, it gave 33 the right sign and 1 almost no shift, but it gave the smaller shift of Si–H in silicon the wrong sign. All are lines of O, C, Si, Ge or As, so no metal's line was checked, and none was measured at a lone defect in a bulk crystal. They are of the same bond at a surface, at an interface or in a film, where its strain, screening and charge differ. Our shift was too large in 13 of the 14 where our defect was charged (mostly O–H), and too small in 15 of the 22 where it was neutral. On 6 shifts between two forms of a guest, mostly in heavily doped or implanted samples, r²SCAN's mean miss was 2.55 eV (89%), with every sign right. Most of that miss is from two shifts in SiO₂ between forms of opposite charge, which it made about 2.5 times too large.", "known_error": "In our tests in r²SCAN, a cell about twice as large moved 35 shifts at 16 charged defects by a mean 0.02 eV (1.5% of their mean size) and at most 0.08, and 12 shifts at 6 neutral ones by a mean 0.04 eV (6%) and at most 0.15, at a deep defect in silicon. A cutoff of 600 eV with harder PAW files for the light elements moved 20 shifts by a mean 0.01 eV (0.7%). Like atoms' core levels in the perfect cells differ by up to 0.04 eV, and mostly by under 0.01, so a shift of under 0.1 eV means little. Searching 47 defects again, with three times the random moves, found a state that was over 0.1 eV lower at 5 of their 154 stable charges (3%), all in oxides.", "notes": ["Ni's own line isn't given, as this defect is the reference for Ni's other forms in this crystal.", "In our tests on a few gas molecules, the frozen core of this PAW file for Si made Si 2p shifts about 10% larger than all-electron ΔSCF's in PySCF with bonds to F or Cl, and about 20% with bonds to O."], "lines": [{"line": "C 1s", "atom": "C2", "which": "the C whose bonds the defect changes most, or one of several such, which is on or near a site of its own, 2.0 Å from the nearest part of the defect", "neighbours_in_r²SCAN": "4 Si at 1.82 to 1.97 Å and 1 Ni at 1.98 Å", "Bader_charge_in_r²SCAN_e": -2.67, "against": "the line of C on the same kind of site in the perfect crystal", "shift_eV": {"r²SCAN": 0.26, "HSE06": 0.23, "PBEsol": 0.25}, "shift_from_the_mean_line_of_all_its_sites_eV": {"r²SCAN": 0.28, "HSE06": 0.25, "PBEsol": 0.28}, "agreement_between_methods": "The three methods agree on the sign. They span 0.03 eV, or 12% of their mean size.", "parts_in_r²SCAN_eV": {"initial_state": 0.44, "screening": -0.18}, "alignment_and_images_included_in_r²SCAN_eV": 0.09, "reference_sites_in_r²SCAN": [{"share": 0.5, "neighbours": "4 Si at 1.88 to 1.90 Å", "Bader_charge_e": -2.77, "shift_from_the_mean_eV": -0.03}, {"is_this_atom's": true, "share": 0.5, "neighbours": "4 Si at 1.89 Å", "Bader_charge_e": -2.77, "shift_from_the_mean_eV": 0.03}]}, {"line": "Si 2p", "atom": "Si9", "which": "the Si whose bonds the defect changes most, or one of several such, which is on or near a site of its own, 2.3 Å from the nearest part of the defect", "neighbours_in_r²SCAN": "4 C at 1.86 to 1.97 Å and 1 Ni at 2.26 Å", "Bader_charge_in_r²SCAN_e": 2.73, "against": "the line of Si on the same kind of site in the perfect crystal", "shift_eV": {"r²SCAN": 0.1, "HSE06": 0.12, "PBEsol": 0.11}, "shift_from_the_mean_line_of_all_its_sites_eV": {"r²SCAN": 0.08, "HSE06": 0.1, "PBEsol": 0.09}, "agreement_between_methods": "The three methods don't settle the sign, as at least one is within 0.1 eV of zero. They span 0.02 eV, or 18% of their mean size.", "parts_in_r²SCAN_eV": {"initial_state": 0.18, "screening": -0.08}, "alignment_and_images_included_in_r²SCAN_eV": 0.09, "reference_sites_in_r²SCAN": [{"is_this_atom's": true, "share": 0.5, "neighbours": "4 C at 1.88 to 1.89 Å", "Bader_charge_e": 2.77, "shift_from_the_mean_eV": -0.02}, {"share": 0.5, "neighbours": "4 C at 1.89 to 1.90 Å", "Bader_charge_e": 2.76, "shift_from_the_mean_eV": 0.02}]}], "structure_in_r²SCAN": {"shape": "One Ni lies between the sites, with 4 C at 1.98 to 2.00 Å and 6 Si at 2.25 to 2.27 Å.", "largest_force_eV_per_Å": 0.02, "triplet_above_the_closed_shell_at_this_structure_and_k_point_eV": 2.7, "nearest_and_most_shifted_atoms": {"columns": "atom, x, y and z (Å from the defect's middle), Bader charge (e), and initial-state shift (eV; C 1s and Si 2p) from its own site in the perfect crystal, or for one of the defect's own atoms from its reference", "rows": ["Ni1 0.000 0.000 0.000 -0.13 –", "C2 -1.616 -0.937 0.642 -2.67 +0.44", "C3 0.010 1.871 0.643 -2.68 +0.43", "C4 1.626 -0.930 0.644 -2.68 +0.43", "C5 0.008 0.001 -1.996 -2.68 +0.41", "Si6 -1.591 0.921 1.289 +2.71 +0.17", "Si7 0.004 -1.841 1.289 +2.71 +0.17", "Si8 1.602 0.923 1.290 +2.71 +0.16", "Si9 -1.588 -0.920 -1.325 +2.73 +0.18", "Si10 0.007 1.839 -1.324 +2.73 +0.18", "Si11 1.598 -0.918 -1.324 +2.72 +0.18", "C12 -3.092 1.788 0.606 -2.78 +0.03", "C13 -1.538 0.892 3.159 -2.77 +0.04", "C14 0.005 -1.779 3.159 -2.77 +0.03", "C15 0.006 -3.574 0.606 -2.78 +0.03", "C16 1.548 0.893 3.160 -2.78 +0.03"]}, "primitive_cell_Å": ["3.0779 0.0000 0.0000", "-1.5390 2.6655 0.0000", "0.0000 0.0000 10.0772"], "supercell_matrix": [[0, 4, 0], [2, -1, -1], [-5, -2, 0]], "nearest_image_Å": 12.3}, "run_times": ["r²SCAN relaxation in VASP, with core levels and a triplet's single point (161 atoms): 751 s on 16 vCPUs (AMD EPYC).", "r²SCAN relaxation of the perfect cell in VASP, with core levels (160 atoms): 178 s on 16 vCPUs (AMD EPYC).", "r²SCAN single point in VASP, and its Bader charges in critic2, 2 runs (160 to 161 atoms): 399 to 429 s each on 16 vCPUs (AMD EPYC).", "r²SCAN single points without a core hole and with each, in VASP, from a semilocal warm-up, 3 runs (160 to 161 atoms): 603 to 1,011 s each on 16 vCPUs (AMD EPYC, Intel Xeon).", "HSE06 single point without a core hole, in VASP, from a semilocal warm-up, 2 runs (160 to 161 atoms): 517 to 846 s each on 16 vCPUs (AMD EPYC).", "HSE06 single point with a core hole, in VASP, from a semilocal warm-up, 6 runs (160 to 161 atoms): 405 to 1,415 s each on 16 vCPUs (AMD EPYC, Intel Xeon).", "PBEsol single points without a core hole and with each, in VASP, from a semilocal warm-up, 3 runs (160 to 161 atoms): 200 to 442 s each on 16 vCPUs (AMD EPYC, Intel Xeon).", "PBEsol single point without a core hole, in VASP, from a semilocal warm-up (160 atoms): 79 s on 16 vCPUs (AMD EPYC)."]}